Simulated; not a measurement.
{"formula": "Mg2MnPuO6", "space_group": "R3", "property": "relaxed structure and formation energy", "method": {"name": "r²SCAN+U (U = 1.7 eV on Mn)", "program": "dft", "known_error": "On oxides and halides with a U in our tests, it missed measured formation enthalpies by 0.03 eV per atom and volumes by 1% on average."}, "notes": ["A learned potential took the relaxation's first steps, and DFT finished it. No distortion of lower symmetry was looked for, except any that an order of spins or orbitals brings, so the crystal may be unstable against one.", "The values with spin–orbit coupling rest on a further run, with no atom moved and the spins started along c. All the others leave it out. With Pa to Cm we haven't tested the coupling's effect on the formation energy against measurement, and it can differ much between functionals and between programs.", "The hull is built from a list of measured and predicted phases of these elements, in the same method. Most of those were relaxed by a learned potential and then loosely by DFT, which in a few left the potential's cell as it was.", "The energies of the metals with a U, and of O₂, F₂ and Cl₂, each have a shift that is fitted to measured formation enthalpies.", "The density takes Pu's mass number as 244.", "A label such as Mg1 counts that element's sites, in the structure's order.", "Our list of phases has no other structure of this formula, so none was compared.", "A partly filled 5f shell has several states in r²SCAN, and a calculation can end in one that is up to 0.1 eV per atom above the lowest, with another gap and another ranking of the magnetic orders.", "The moments on plutonium are the spins alone, without the orbital moment, which opposes the spin and is usually as large or larger. The real moments on plutonium, and their order, may be quite different, or they may vanish.", "Plutonium has no stable isotope, so this crystal is radioactive.", "With spin–orbit coupling a gap in r²SCAN+U is usually too narrow, so it needn't be nearer the real one than the gap without.", "r²SCAN+U can choose the wrong magnetic order, or give one to a crystal that really has none."], "values": {"formation_energy_eV_per_atom": -2.763, "energy_above_hull_meV_per_atom": 159, "band_gap_eV": 0.72, "gap_is_direct": false, "least_direct_gap_eV": 0.79, "density_g_per_cm3": 6.59, "volume_Å3_per_atom": 11.18, "magnetic_order": "ferromagnetic", "kind_of_order_is_decided_in_this_method": true, "net_moment_μB_per_formula_unit": 7.0, "formation_energy_with_spin_orbit_eV_per_atom": -2.784, "band_gap_with_spin_orbit_eV": 0.6, "dimensions_of_bonding": 3, "is_polar": true, "nearest_neighbours_Å": {"Mn–O": 1.94, "Mg–O": 2.02, "Pu–O": 2.16}, "neighbours": {"Mg1": "6 O (3 at 2.04 and 3 at 2.24 Å) [MgO₆ octahedron, angles 70 to 105°]", "Mg2": "6 O (3 at 2.02 and 3 at 2.17 Å) [MgO₆ octahedron, angles 78 to 104°]", "Mn": "6 O (3 at 1.94 and 3 at 1.96 Å) [MnO₆ octahedron, angles 83 to 97°]", "Pu": "6 O (3 at 2.16 and 3 at 2.26 Å) [PuO₆ octahedron, angles 79 to 101°]", "O1": "1 Mn at 1.96 Å, 2 Mg at 2.04 and 2.17 Å and 1 Pu at 2.26 Å", "O2": "1 Mn at 1.94 Å, 2 Mg at 2.02 and 2.24 Å and 1 Pu at 2.16 Å"}, "shortest_distances_of_other_pairs_Å": {"Mg–Pu": 2.92, "Mg–Mn": 2.93, "Mg–Mg": 3.74, "Mn–Pu": 3.74}, "lowest_mixture_of_other_formulas": [{"formula": "Mg2MnO4", "space_group": "P4_122", "share_of_atoms": 0.7, "formation_energy_eV_per_atom": -2.598, "structure_is_by_analogy": true}, {"formula": "PuO2", "space_group": "Fm-3m", "share_of_atoms": 0.3, "formation_energy_eV_per_atom": -3.679, "structure_is_from": "the Materials Project"}], "energy_above_that_mixture_meV_per_atom": 159}, "structure": {"cell": {"a": 5.225, "c": 14.184}, "sites": [["Mg", "3a", 0, 0, 0], ["Mg", "3a", 0, 0, 0.5109], ["Mn", "3a", 0, 0, 0.2066], ["Pu", "3a", 0, 0, 0.717], ["O", "9b", -0.0235, 0.6697, 0.6091], ["O", "9b", 0.0436, 0.3897, 0.7855]], "relaxed_in": "r²SCAN+U (U = 1.7 eV on Mn)", "before_relaxation": {"source": "a calculated one from the Alexandria database", "space_group": "R3", "cell": {"a": 5.348, "c": 14.437}, "sites": [["Mg", "3a", 0, 0, 0], ["Mg", "3a", 0, 0, 0.4939], ["Mn", "3a", 0, 0, 0.2052], ["Pu", "3a", 0, 0, 0.7001], ["O", "9b", 0.0013, 0.7014, 0.6053], ["O", "9b", 0.0303, 0.3595, 0.7697]]}}, "notes_on_the_results": {"notes": ["Through its 6 O, Mg1 shares a face with 1 Mn, edges with 3 Pu, and corners with 6 Mg (Mg–O–Mg 125 to 134°) and 3 Mn. Through its 6 O, Mg2 shares a face with 1 Pu, edges with 3 Mn, and corners with 6 Mg (Mg–O–Mg 125 to 134°) and 3 Pu. Through its 6 O, Mn shares a face with 1 Mg, edges with 3 Mg, and corners with 3 Mg and 6 Pu. Through its 6 O, Pu shares a face with 1 Mg, edges with 3 Mg, and corners with 3 Mg and 6 Mn.", "The formation energy is relative to hcp Mg, Mn's fitted energy, distorted δ-Pu (not its usual form, antiferromagnetic in r²SCAN, unlike the real metal) and O₂'s fitted energy.", "Occupations of the d shells' natural orbitals, out of 1 for each spin, with U = 1.7 eV on Mn: Mn, majority 0.99 × 3, 0.55 × 2 and minority 0.28 × 2, 0.10 × 3.", "The band gap is indirect, from the zone-boundary point k = (0, 0.5, 1) to a point near k = (0, 0, 0.52). Both edges of the gap belong to the majority spin. The least direct gap within one spin lies at a point near k = (0, 0, 0.42). r²SCAN puts the filled 5f levels of plutonium too high and the empty ones too low, so the real gap may be much wider than r²SCAN's, as it was by 1.5 to 2 eV in our tests of three dioxides. Here k is in the reciprocal axes of the conventional cell."]}, "run_times": {"relaxation_and_ground_state": ["The learned potential PET-OMat, first guess at the structure, which DFT may not use (10 atoms): 8 s on 4 vCPUs (AMD EPYC).", "r²SCAN+U single point, 8 runs (spin-polarised): from 36 s (10 atoms, 98 k-points) to 2.2 min (10 atoms, 7×7×7 k-mesh) on 4 vCPUs (Intel Xeon), summing to 7.7 min.", "r²SCAN+U single point, 9 runs (spin-polarised): from 16 s (10 atoms, 98 k-points) to 8.7 min (40 atoms, 128 k-points) on 16 vCPUs (Intel Xeon), summing to 15 min.", "r²SCAN+U search for the lowest filling of the orbitals (10 atoms, 25 k-points, spin-polarised, light settings): 36 s on 4 vCPUs (Intel Xeon).", "r²SCAN+U relaxation, 4 runs (spin-polarised): from 35 s (10 atoms, 98 k-points, 7 steps) to 17 min (40 atoms, 50 k-points, 6 steps) on 16 vCPUs (Intel Xeon), summing to 23 min.", "r²SCAN+U single point with band energies, 3 runs (10 atoms, 8×8×8 k-mesh, spin-polarised): from 45 s (bands at 27 k-points) to 96 s (bands at 173 k-points) on 16 vCPUs (Intel Xeon), summing to 3.2 min.", "r²SCAN+U single point with band energies (10 atoms, 100 k-points, bands at 17 k-points, spin-polarised): 55 s on 4 vCPUs (Intel Xeon).", "r²SCAN+U+SOC single point with band energies, 2 runs (10 atoms, 100 k-points): 77 s (bands at 17 k-points) and 3.5 min (with a search for the band edges over many further k-points) on 16 vCPUs (Intel Xeon).", "Together these used 13 vCPU-hours."]}}